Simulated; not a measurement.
{"formula": "Ac2CuO4", "space_group": "I4/mmm", "property": "orbital make-up of the electronic states", "method": {"name": "r²SCAN+U (U = 3 eV on Cu), with Löwdin's projections of the states", "program": "our DFT code", "known_error": "In our tests on eleven compounds of Cr to Ni, VASP's U, which acts on other orbitals than our DFT code's, gave the d states 1 to 9 points more of the valence edge, in one made the lowest empty state another band's, and moved the d states' centre up by up to 0.4 eV and the anion's p down by up to 0.6 in the five where those were compared, while another choice of orbitals often changes a share by 10 to 60% of itself."}, "notes": ["Our DFT code projects the states on free atoms' orbitals, made orthogonal by Löwdin's method, and our own script averages over energy, so counts and shares are approximate.", "A shell's centre is the mean energy of the middle 80% of its filled states, over all its element's atoms, and its marks are the means around their 10% and 90% points. Its count includes its share of the bonds, so a formally empty shell has one too.", "What a shell has below the lowest energy that is counted, as in the 2s bands of N, O and F, is left out, so its count can be short.", "Energies are from the valence-band top, and states are counted down to −12 eV. A shell may have gaps between its marks, so its centre is a mean and needn't be a level. Weight in a distant band can pull a mark far out, and the centre too.", "The U lowers the filled states of the shell that it acts on and raises the empty ones, so these figures depend on its size.", "The shares of the highest filled and the lowest empty state are means over any states that are degenerate with them. Those within 0.3 eV can differ, since a flatter band nearby can outweigh that state.", "The rest of the states lies in shells that aren't named, such as most elements' outer s, or in no orbital, as between the atoms. Most metals' empty p shells aren't projected on, so their neighbours' counts and shares take in part of that weight.", "The d shell of Ac is wide enough to take in part of the neighbours' states, so its weight in the filled states can be too high.", "The f shell of Ac is empty in the free atom, so its count is mixed in from other states, and its weight in the filled states depends much on the projection.", "The values leave out spin–orbit coupling.", "The remaining notes are on the crystal's structure and ground state.", "In our tests on ten oxides and oxychlorides of divalent Cu, the gap in r²SCAN with a U missed measured ones by 0.4 eV on average, and was from 1.0 too narrow to 0.4 too wide.", "r²SCAN+U can choose the wrong magnetic order, or give one to a crystal that really has none."], "caution": "The crystal's structure or ground state is in some doubt; see the notes after the results.", "structure": {"cell": {"a": 3.852, "c": 13.794}, "sites": [["Cu", "2a", 0, 0, 0], ["Ac", "4e", 0, 0, 0.362], ["O", "4c", 0, 0.5, 0], ["O", "4e", 0, 0, 0.1816]], "relaxed_in": "r²SCAN+U (U = 3 eV on Cu)", "starting_structure": "a calculated one from the Alexandria database"}, "values": {"filled_shells": {"Cu 3d": {"electrons_per_atom": 9.2, "centre_eV": -3.53, "lower_mark_eV": -5.5, "upper_mark_eV": -1.2}, "Ac 6d": {"electrons_per_atom": 1.1, "centre_eV": -2.66, "lower_mark_eV": -4.7, "upper_mark_eV": -1.5}, "Ac 5f": {"electrons_per_atom": 0.4, "centre_eV": -2.21, "lower_mark_eV": -4.7, "upper_mark_eV": -1.1}, "O 2p": {"electrons_per_atom": 4.8, "centre_eV": -2.27, "lower_mark_eV": -4.8, "upper_mark_eV": -0.9}}, "shares_within_0.3_eV_of_the_valence_band_top_percent": {"O 2p": 66, "Cu 3d": 26, "Ac 5f": 2, "Ac 6d": 1, "the rest": 5}, "shares_within_0.3_eV_of_the_conduction_band_bottom_percent": {"Cu 3d": 65, "O 2p": 22, "Ac 5f": 1, "Ac 6d": 1, "the rest": 11}, "shares_of_the_highest_filled_state_percent": {"O 2p": 67, "Cu 3d": 25, "Ac 5f": 2, "Ac 6d": 1, "the rest": 6}, "shares_of_the_lowest_empty_state_percent": {"Cu 3d": 67, "O 2p": 19, "Ac 5f": 1, "Ac 6d": 1, "the rest": 13}}, "ground_state": {"method": "r²SCAN+U", "program": "our DFT code", "energy_above_hull_meV_per_atom": 0, "magnetic_order": "antiferromagnetic"}, "notes_on_the_results": {"notes": ["The remaining notes are on the crystal's structure and ground state.", "The electrons with a U may settle in several states, and this is the lowest that a search found in this cell."]}, "run_times": {"this_property": ["Our DFT code, r²SCAN+U single point with density of states (14 atoms, 5×5×5 k-mesh, 1,210-point k-mesh for the density of states, spin-polarised): 95 s on 16 vCPUs (Intel Xeon)."]}}